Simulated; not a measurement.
{"formula": "RbTl2MoBr8", "space_group": "P2/m", "property": "effective masses", "method": {"name": "r²SCAN+U+rVV10 without spin–orbit coupling or phonons, as the bare bands' conductivity masses, averaged over each edge's carriers at 300 K", "program": "The DFT code and BoltzTraP2 26.3.1", "known_error": "We have no test on magnets, whose masses depend strongly on the functional and the U."}, "notes": ["A carrier's mass is the harmonic mean over directions.", "The distance to the next band is the least at one k-point, among the states within 0.1 eV of the edge.", "Spin–orbit coupling on its heavy atoms can change the masses markedly.", "The moments are held in their order, which a real crystal may have lost at 300 K. Another order, even of nearly the same energy, can halve or double a heavy mass.", "These masses can depend strongly on the U, and with the same U two codes differed by a quarter in one of our tests. Real carriers in such a crystal may hop as small polarons, which are left out.", "The remaining notes are on the crystal's structure and ground state.", "r²SCAN+U+rVV10 can choose the wrong magnetic order, or give one to a crystal that really has none."], "caution": "Some of these results are doubtful; see the notes after them.", "values": {"electron_mass_mₑ": 1.9, "electron_masses_by_direction_mₑ": {"along a": 1.5, "along b": 2.0, "normal to the ab plane": 2.2}, "electron_density_of_states_mass_mₑ": 2.7, "effective_density_of_conduction_states_at_300_K_per_cm3": 1.1e+20, "distance_to_the_next_conduction_band_of_its_spin_eV": 0.0, "hole_mass_mₑ": 1.1, "hole_masses_by_direction_mₑ": {"at 4° from c": 0.68, "along b": 0.95, "at 4° from the normal to the bc plane": 3.6}, "hole_density_of_states_mass_mₑ": 2.0, "effective_density_of_valence_states_at_300_K_per_cm3": 7.3e+19, "distance_to_the_next_valence_band_of_its_spin_eV": 0.32}, "structure": {"cell": {"a": 6.363, "b": 9.264, "c": 7.188, "beta": 111.86}, "sites": [["Rb", "1a", 0, 0, 0], ["Tl", "2k", 0, 0.2481, 0.5], ["Mo", "1b", 0, 0.5, 0], ["Br", "2m", 0.2966, 0, 0.6901], ["Br", "2n", 0.2437, 0.5, 0.7814], ["Br", "4o", 0.2584, 0.3032, 0.2341]], "relaxed_in": "r²SCAN+U+rVV10 (U = 2.7 eV on Mo)", "starting_structure": "a calculated one from the Alexandria database"}, "ground_state": {"method": "r²SCAN+U+rVV10", "program": "dft", "energy_above_hull_meV_per_atom": 72, "magnetic_order": "antiferromagnetic", "kind_of_order_is_decided_in_this_method": false}, "notes_on_the_results": {"notes": ["HSE06 puts a band edge in another valley, so the masses may differ from these.", "The gap of these bands, 0.13 eV, is well under HSE06's, 0.49, so their edges may be other states than the real ones, or have other shapes.", "The magnetic cell is twice as large as the crystal's primitive cell. That folds the bands, so the next band can be the same one, brought from another wavevector.", "The remaining notes are on the crystal's structure and ground state.", "The gap in r²SCAN+U+rVV10 may be too narrow, but a U on Mo or W can also open a gap in a crystal that is really a metal."]}, "run_times": {"this_property": ["r²SCAN+U+rVV10 single point with band energies, 6 runs (24 atoms, 60 k-points, spin-polarised): from 50 s (bands at 33 k-points) to 4.1 min (bands at 320 k-points) on 16 vCPUs (Intel Xeon), summing to 14 min.", "BoltzTraP2, band interpolation and Boltzmann transport (24 atoms, 8 bands, 595 irreducible k-points): 15 s on 4 vCPUs (AMD EPYC).", "Together these used 3.8 vCPU-hours."]}}